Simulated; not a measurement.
{"formula": "K2ThSeS2", "space_group": "C2/m", "property": "point defect", "of": {"defect": "Th vacancy"}, "method": {"name": "r²SCAN+rVV10 supercell at one k-point, searched from several starting structures in PBEsol, corrected for its size, and set against HSE06's band edges", "program": "VASP 6.6.1, with our DFT code for the band edges and the permittivity, and pydefect 0.10.1 for the correction", "known_error": "This sort of defect wasn't checked systematically, but donors' levels deeper than 0.1 eV were 0.4 eV from measured ones on average, and anion vacancies' 0.6 eV, and localised holes were up to 0.8 eV too deep; formation energies were 0.5 eV off for Schottky and Frenkel pairs, nearly all in halides, and a like calculation of neutral oxygen vacancies was 0.8 eV off."}, "notes": ["Charges from +4 to −4 were calculated, in a supercell of 48 atoms whose images lie 11.7 Å apart. There, at one mean-value k-point, away from Γ, VASP relaxed 68 defect structures with PBEsol, and then, with r²SCAN+rVV10, the best at each charge that the defect held. A relaxation stops, often at its first step in the second functional, once it is predicted to gain under 4 meV more in the first or 8 meV in the second, and that gain is counted. One that runs out of steps may have up to 50 meV left. The size correction (after Kumagai and Oba) uses a static permittivity of 7.9 to 12.6 by axis.", "The remaining notes are on the crystal's structure and ground state.", "The gap in r²SCAN+rVV10 is typically 20 to 30% too narrow, by our tests."], "values": {"host_band_gap_eV": 3.66, "stable_charges": [4, 2, 0, -3, -4], "further_charges_may_be_stable": true, "transition_levels": [{"charges": "+4/+2", "above_valence_band_eV": 0.19, "below_conduction_band_eV": 3.48}, {"charges": "+2/0", "above_valence_band_eV": 1.21, "below_conduction_band_eV": 2.46}, {"charges": "0/-3", "above_valence_band_eV": 1.81, "below_conduction_band_eV": 1.85}, {"charges": "-3/-4", "above_valence_band_eV": 2.28, "below_conduction_band_eV": 1.39, "kind": "hole localised at the defect"}], "formation_energy_with_fermi_level_at_valence_band_top_eV": {"+4": 0.7, "+3": 1.09, "+2": 1.07, "+1": 2.4, "0": 3.48, "-2": 7.12, "-3": 8.91, "-4": 11.19}, "formation_energy_with_fermi_level_in_mid_gap_eV": 3.41, "growth_for_these_energies": {"favours_the_defect": "most", "chemical_potentials_from_elements_at_0_K_eV": {"Th": -6.33}, "in_equilibrium_with": ["the phases into which the crystal would decompose, in its place", "solid K₂ThSe₃ from Alexandria", "solid K₂Se₃ from the Materials Project"]}, "opposite_growth": {"chemical_potentials_from_elements_at_0_K_eV": {"Th": -0.53}, "in_equilibrium_with": ["the phases into which the crystal would decompose, in its place", "solid K₂ThS₃ from Alexandria", "solid K₂ThSe₃ from Alexandria", "solid K₂Se from the Materials Project", "solid ThS from the Materials Project"], "adds_to_formation_energy_eV": 5.79}, "unpaired_electrons": {"+4": 0, "+2": 0, "0": 0, "-3": 1, "-4": 0}, "capture_of_a_carrier": {"charge_before": -3, "captures": "electron", "zero_phonon_line_eV": 1.38, "relaxation_energy_eV": 0.71, "mean_phonon_energy_meV": 18, "huang_rhys_factor": 40.6, "classical_barrier_to_nonradiative_capture_eV": 0.16, "emission_peak_if_radiative_eV": 0.67, "emission_width_at_300_K_eV": 0.46}}, "structure": {"cell": {"a": 7.461, "b": 12.997, "c": 7.827, "beta": 109.2}, "sites": [["K", "2a", 0, 0, 0], ["K", "2d", 0, 0.5, 0.5], ["K", "4g", 0, 0.3378, 0], ["Th", "4h", 0, 0.1721, 0.5], ["Se", "4i", 0.2124, 0, 0.7196], ["S", "8j", 0.2424, 0.1845, 0.291]], "relaxed_in": "r²SCAN+rVV10", "starting_structure": "a calculated one, made by putting other elements into a structure from the Materials Project or the Crystallography Open Database and relaxing it with the learned potential PET-OMat"}, "ground_state": {"method": "r²SCAN+rVV10", "program": "our DFT code", "energy_above_hull_meV_per_atom": 6, "magnetic_order": "none"}, "notes_on_the_results": {"notes": ["Aligned by the mean electrostatic potential, HSE06's valence-band top lies 0.32 eV below r²SCAN+rVV10's, and its conduction-band bottom 0.20 eV above r²SCAN+rVV10's, whose gap is 3.15 eV with the supercell's settings. These values leave out spin–orbit coupling, which narrows the ground state's gap by 0.06 eV. Unless it is said below, a deep level stays put while those edges move, so its depth changes by that edge's shift.", "The level (+4/+2) takes more than one electron at once (negative U), and there the charge +3 lies 0.21 eV higher. The level (+2/0) takes more than one electron at once (negative U), and there the charge +1 lies 0.12 eV higher. The level (0/−3) is where those two charges cross, but the charge −1 may be stable between them, since its hole might trap itself in so polar a crystal, and no distortion that would trap it was calculated. The charge of 0 may not be stable at all, since the state at a charge of −1 may lie lower. At the level (−3/−4) the hole is localised on a pair of Se that were 4.11 Å apart. Its energy is taken from the orbital that it empties, in the distorted cell with that orbital filled, since r²SCAN would spread it out, and moves with the valence-band top from r²SCAN to HSE06.", "At a charge of −4, its 4 nearest S (at first 2.79 to 2.81 Å away) move about 0.4 Å outwards, and its 2 nearest Se (at first 2.95 Å away) move about 0.3 Å outwards. At a charge of 0, one Se atom nearby moves 2.7 Å, into the empty site, and then has 2 S at 2.33 Å. At a charge of +2, one Se atom nearby moves 3.3 Å, into the empty site, and then has 4 S at 2.26 to 2.70 Å and 1 Se at 2.90 Å. At a charge of +4, one Se atom nearby moves 3.4 Å, into the empty site, and then has 2 S at 2.18 to 2.23 Å and 1 Se at 2.45 Å, and 6 atoms have between them formed 1 S–S bond of 2.10 Å, 2 S–Se bonds of 2.18 to 2.23 Å and 1 Se–Se bond of 2.45 Å. At a charge of −3 the defect has the localised hole. It is shared by two Se, which close from 4.11 to 3.56 Å and hold 42% of its orbital each.", "At a charge of −2 it or the atoms near it can rearrange, but the best such structure that was found misses being stable by 0.02 eV where it comes nearest: its 4 nearest S (at first 2.79 to 2.81 Å away) move about 0.4 Å outwards, and its 2 nearest Se (at first 2.95 Å away) move about 0.55 Å inwards, and two Se have formed a bond of 2.38 Å.", "These energies put the crystal 6 meV per atom above its competing phases of other formulas, which is within the functional's error, so it is taken as level with them, which narrows the chemical potentials' range or fixes them.", "At a charge of −3 the defect can capture an electron from the conduction-band bottom, which frees 1.38 eV. The atoms then move, by 5.4 amu^½ Å in mass-weighted distance, and give 0.71 eV to phonons, so the emission peaks at 0.67 eV. Of that relaxation, 0.24 eV is the correction for the cell's size, mostly for the ions' polarisation beyond it. The motion and its forces are only those within the cell. By the forces that set off that motion, the phonons' mean energy is 18 meV, and so the Huang–Rhys factor is 41. That makes the band 0.26 eV wide at half its height in the cold, and 0.46 eV at 300 K. The two states' parabolas cross 0.16 eV up, which is the classical barrier to capture without light. Any error in HSE06's gap passes into these energies. Stiff modes rule the phonons' mean energy, so the Huang–Rhys factor is a lower bound. In our tests in GaN, this method's emission peaks were 0.15 to 0.9 eV too low.", "At a charge of −2 or above, the vacancy's holes can bond the anions around it in many ways. So further starting structures brought those anions together, or moved one towards the empty site. The most promising new structures, if any, were also relaxed in r²SCAN+rVV10, and count where it finds them clearly lower. A still lower one isn't ruled out. Much of the conduction-band bottom lies on Th, whose 5f levels r²SCAN+rVV10 misplaces, so the defect's levels are less sure than usual. That near the valence-band top, and at so high a charge, (+4/+2) may not lie in the gap at all, given the error of the correction for the cell's size.", "These further numbers aren't settled. A state at a charge of −1 isn't counted, since this method can't put a further, loosely held hole on the same footing as the trapped first one. If it is counted, then by r²SCAN+rVV10's own states, at +4, +3, +2, +1, 0, −1, −2, −3 and −4, without the trapped one, the metastable (−1/−2) lies 1.38 eV above the valence-band top, and (0/−2) lies 1.82 eV above the valence-band top.", "By this method a hole also traps itself in the perfect crystal, by 0.43 eV, so no more than the rest of its depth binds it to the defect.", "With the Fermi level less than 0.87 eV below the conduction-band bottom its energy is below zero, so it would form until it had pushed the Fermi level back.", "The size correction reaches 3.4 eV, so the energy at a charge of +4 and −4 is less sure. The level (+4/+2) lies inside r²SCAN's own valence band, and would leave the gap if it moved with that edge to HSE06's. By this method, the last hole at a charge of +4 is bound hardly more deeply, if at all, than one that traps itself in the perfect crystal, which gains 0.43 eV with its self-interaction avoided. So it may belong or pass to the host, and that charge may not be stable. At a charge of +2 and +4 it has in effect become Se on Th's site beside a vacancy of Se. No barrier to that change was calculated, so a plain vacancy may persist, with other levels. Only the nearest neighbours are listed, so longer bonds may be left out. HSE06 often makes so wide a gap too narrow, by a few tenths of an eV or, in the widest, by over 2 eV, so levels may lie further from one edge or both than is given, and one just inside the true gap may be missed. The edges' error also passes into the formation energies of charged states, and of those with a shallow or localised carrier."]}, "run_times": {"this_property": ["Our DFT code, r²SCAN single point, 2 runs (12 atoms): 9 s (3×3×3 k-mesh) and 28 s (108 k-points) on 4 vCPUs (Intel Xeon).", "Our DFT code, r²SCAN single point with band energies (12 atoms, 3×3×3 k-mesh, bands at 69 k-points): 14 s on 16 vCPUs (Intel Xeon).", "Our DFT code, r²SCAN single point with band energies, 2 runs (12 atoms): 16 s (3×3×3 k-mesh, bands at 10 k-points) and 23 s (4×4×4 k-mesh, bands at 4 k-points) on 4 vCPUs (Intel Xeon).", "Our DFT code, HSE06 single point with band energies (12 atoms, 20 k-points, bands at 1 k-point): 59 s on 16 vCPUs (Intel Xeon).", "Our DFT code, r²SCAN DFPT Γ-point phonons, permittivity and Born charges with their ground state (12 atoms, 3×3×3 k-mesh, further k-points of its own for the field's response): 19 s on 16 vCPUs (AMD EPYC).", "pydefect, finite-size charge corrections, 76 runs: 2 to 6 s each on 4 vCPUs, summing to 3.8 min.", "Its runs, timed or not, include those on the perfect crystal, and any on an element, but not those behind its hull of competing phases."]}}